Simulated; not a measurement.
{"formula": "Ag4SnP10", "space_group": "R3m", "property": "relaxed structure and formation energy", "method": {"name": "r²SCAN", "program": "dft", "known_error": "On compounds other than oxides and halides in our tests, it missed measured formation enthalpies by 0.06 eV per atom and volumes by 1.6% on average. Its competing phases and elements may have used any of our builds. Put on one zero, their energies agreed within 0.13 meV per atom in nine of ten, but about one magnetic run in fifty ended in another state."}, "notes": ["A learned potential took the relaxation's first steps, and DFT finished it. No distortion of lower symmetry was looked for, except any that an order of spins or orbitals brings, so the crystal may be unstable against one.", "The values with spin–orbit coupling rest on a further run, with no atom moved. All the others leave it out.", "The hull is built from a list of measured and predicted phases of these elements, in the same method. Most of those were relaxed by a learned potential and then loosely by DFT, which in a few left the potential's cell as it was.", "In our tests the cohesive energies of 22 transition metals missed by 0.4 eV per atom on average, and a compound carries its elements' errors in proportion.", "A label such as Ag1 counts that element's sites, in the structure's order.", "The formation energy is relative to fcc Ag, grey Sn and black P (measured enthalpies usually start from red P or else from white P, which lies higher).", "Our list of phases has no other structure of this formula, so none was compared.", "r²SCAN puts grey tin, the reference for Sn, about 0.1 eV per atom too far below white tin, the metal (against the real difference in Mehl et al., arXiv:2010.07168). So a metal's formation energy can be about 0.1 eV too high for each Sn atom, as our fit to measured intermetallics also finds, with a wide scatter. That changes its energy above the hull only where elemental Sn is a competing phase."], "caution": "Some of these results are doubtful; see the notes after them.", "structure": {"cell": {"a": 7.491, "c": 18.731}, "sites": [["Ag", "3a", 0, 0, 0], ["Ag", "9b", 0.1359, 0.8641, 0.463], ["Sn", "3a", 0, 0, 0.5859], ["P", "3a", 0, 0, 0.1308], ["P", "9b", 0.1544, 0.8456, 0.329], ["P", "9b", 0.1745, 0.8255, 0.8341], ["P", "9b", 0.1746, 0.8254, 0.9504]], "relaxed_in": "r²SCAN", "before_relaxation": {"source": "a calculated one, made by putting other elements into a structure from the Materials Project or the Crystallography Open Database and relaxing it with the learned potential PET-OMat", "space_group": "R3m", "cell": {"a": 7.555, "c": 18.884}, "sites": [["Ag", "3a", 0, 0, 0], ["Ag", "9b", 0.1378, 0.8622, 0.4617], ["Sn", "3a", 0, 0, 0.5847], ["P", "3a", 0, 0, 0.1308], ["P", "9b", 0.1548, 0.8452, 0.3276], ["P", "9b", 0.1744, 0.8256, 0.8339], ["P", "9b", 0.1752, 0.8248, 0.9497]]}}, "values": {"formation_energy_eV_per_atom": -0.075, "energy_above_hull_meV_per_atom": 5, "cohesive_energy_eV_per_atom": 3.31, "band_gap_eV": 0.0, "states_at_fermi_level_per_eV_per_atom": 0.018, "unenhanced_sommerfeld_coefficient_mJ_per_K2_per_mol_of_atoms": 0.04, "density_g_per_cm3": 4.71, "volume_Å3_per_atom": 20.23, "magnetic_order": "none", "formation_energy_with_spin_orbit_eV_per_atom": -0.074, "band_gap_with_spin_orbit_eV": 0.0, "states_at_fermi_level_with_spin_orbit_per_eV_per_atom": 0.019, "dimensions_of_bonding": 3, "is_polar": true, "nearest_neighbours_Å": {"P–P": 2.17, "Ag–P": 2.45, "Sn–P": 2.73}, "neighbours": {"Ag1": "4 P at 2.45 Å [AgP₄ tetrahedron]", "Ag2": "3 P (1 at 2.52 and 2 at 2.53 Å), 1 Sn at 2.90 Å and 2 Ag at 3.05 Å", "Sn": "3 P at 2.73 Å and 3 Ag at 2.90 Å", "P1 and P4": "3 P at 2.17 to 2.20 Å and 1 Ag at 2.45 Å", "P2": "2 P at 2.20 Å (108° apart), 1 Ag at 2.52 Å and 1 Sn at 2.73 Å", "P3": "2 P at 2.17 and 2.18 Å (108° apart) and 2 Ag at 2.53 Å"}, "lowest_mixture_of_other_formulas": [{"formula": "Ag3SnP7", "space_group": "P2_1/m", "share_of_atoms": 0.733, "formation_energy_eV_per_atom": -0.088, "structure_is_from": "the Materials Project"}, {"formula": "Ag3P11", "space_group": "Cm", "share_of_atoms": 0.255, "formation_energy_eV_per_atom": -0.06, "structure_is_from": "the Materials Project"}, {"formula": "Ag", "share_of_atoms": 0.012}], "energy_above_that_mixture_meV_per_atom": 5}, "notes_on_the_results": {"notes": ["The states at the Fermi level are averaged over about 0.1 eV. The mesh of k-points doesn't resolve so few, so they and the Sommerfeld coefficient are only rough.", "Through its 4 P, Ag1 shares no corner. Through its 3 P, Ag2 shares corners with 2 Ag (Ag–P–Ag 123°) and 1 Sn. Through its 3 P, Sn shares corners with 3 Ag.", "The relaxed crystal is itself among the listed phases, one built by analogy with a form of Cu₄SnP₁₀.", "No moments survive from a start with parallel spins.", "It has no gap, as the valence and conduction bands overlap, by at least 0.32 eV.", "With spin–orbit coupling it has no gap, as the valence and conduction bands overlap by at least 0.31 eV. Without it there is none, as they overlap by at least 0.32 eV. The two overlaps come from different k-points, so a change in them needn't all be the coupling's."]}, "run_times": {"relaxation_and_ground_state": ["The learned potential PET-MAD, first guess at the structure, which DFT may not use (15 atoms): 9 s on 4 vCPUs (AMD EPYC).", "r²SCAN single point, 3 runs (15 atoms): from 15 s (5×5×5 k-mesh, light settings) to 21 s (5×5×5 k-mesh, spin-polarised, light settings) on 4 vCPUs (AMD EPYC), summing to 57 s.", "r²SCAN single point (15 atoms, 7×7×7 k-mesh): 12 s on 16 vCPUs (AMD EPYC).", "r²SCAN relaxation (15 atoms, 5×5×5 k-mesh, 6 steps): 14 s on 16 vCPUs (AMD EPYC).", "r²SCAN single point with band energies, 2 runs (15 atoms, 196 k-points): 21 s (bands at 101 k-points) and 53 s (bands at 288 k-points) on 16 vCPUs (AMD EPYC).", "r²SCAN single point with band energies (15 atoms, 196 k-points, bands at 6 k-points): 32 s on 4 vCPUs (AMD EPYC).", "r²SCAN single point with density of states (15 atoms, 4×4×4 k-mesh, 8×8×8 k-mesh for the density of states): 11 s on 16 vCPUs (AMD EPYC).", "r²SCAN+SOC single point with density of states (15 atoms, 4×4×4 k-mesh, 8×8×8 k-mesh for the density of states): 40 s on 16 vCPUs (AMD EPYC).", "r²SCAN+SOC single point with band energies (15 atoms, 4×4×4 k-mesh, bands at 9 k-points): 25 s on 16 vCPUs (AMD EPYC).", "Together these used 53 vCPU-minutes."]}}